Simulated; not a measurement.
{"formula": "BaMg", "space_group": "Imma", "property": "electric field gradients and quadrupole couplings", "method": {"name": "r²SCAN", "program": "dft", "known_error": "In our tests on 74 crystals, 83 quadrupole couplings of various elements lay typically 10% from the measured ones, and within 25% four times in five, though small ones can be far off."}, "notes": ["The gradients are for atoms at rest. Vzz is the tensor's principal value of largest size. A coupling is the size of eQVzz/h, for the isotope's tabulated quadrupole moment Q (Stone, IAEA, INDC(NDS)-0833, 2021)."], "caution": "Some of these results are doubtful; see the notes after them.", "structure": {"cell": {"a": 4.164, "b": 6.271, "c": 12.584}, "sites": [["Ba", "4e", 0, 0.25, 0.0973], ["Mg", "4e", 0, 0.25, 0.6611]], "relaxed_in": "r²SCAN", "starting_structure": "a calculated one from the Alexandria database"}, "values": {"sites": {"Ba": {"Vzz_1e21_V_per_m2": -2.92, "asymmetry": 0.06, "isotope": "137Ba", "quadrupole_coupling_size_MHz": 16.6, "highest_NQR_line_MHz": 8.33}, "Mg": {"Vzz_1e21_V_per_m2": -0.28, "asymmetry": 0.82, "Vzz_axis": "along c", "isotope": "25Mg", "quadrupole_coupling_size_MHz": 1.33, "highest_NQR_line_MHz": 0.362}}}, "ground_state": {"method": "r²SCAN", "program": "dft", "energy_above_hull_meV_per_atom": 46, "magnetic_order": "none"}, "notes_on_the_results": {"notes": ["At Ba, a coarser mesh of k-points may change the gradient by up to a quarter, or by 0.04 × 10²¹ V/m² where it is small.", "Where the asymmetry is near 1, Vzz's sign and axis say little.", "The remaining notes are on the crystal's structure and ground state.", "Another structure of this formula, one built by analogy with a form of BaZn, in space group Pm-3m, lies 27 meV per atom below the crystal."]}, "run_times": {"this_property": ["r²SCAN single point with electric field gradients, 2 runs (4 atoms): 9 s (2,560 k-points) and 10 s (6,561 k-points) on 16 vCPUs."]}}